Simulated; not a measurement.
{"formula": "Ba2CePaSb4", "space_group": "P2/m", "property": "magnetic ground state among collinear orders", "method": {"name": "r²SCAN+rVV10", "program": "dft", "known_error": "On compounds of Ce, Yb and the actinides in our tests, it told rightly whether a magnet has a net moment or is an antiferromagnet in 29 of 41, and gave moments to 30 of 43 that have no magnetic order. Its competing phases and elements may have used any of our builds. Put on one zero, their energies agreed within 0.13 meV per atom in nine of ten, but about one magnetic run in fifty ended in another state."}, "notes": ["The moments are spins alone, and a site's is that within a sphere whose radius is about 0.4 of its atom's shortest bond.", "The values with spin–orbit coupling rest on a further run, with no atom moved and the spins started along c. All the others leave it out. A small change in Ce's spin doesn't show that the coupling matters little.", "Few compounds of Pa have been made, so a missing competing phase is likelier than usual.", "r²SCAN leaves the 4f electron of trivalent Ce at the Fermi level, which can make an insulator a metal. A partly filled 4f shell has several states in r²SCAN, and a calculation can end in one that is up to 0.1 eV per atom above the lowest.", "The ground state's two gaps alone don't show whether spin–orbit coupling has inverted the bands.", "The moment on Ce is the spin alone, without the orbital moment, which opposes the spin and is usually larger."], "caution": "Some of these results are doubtful; see the notes after them.", "values": {"magnetic_order": "antiferromagnetic", "kind_of_order_is_decided_in_this_method": false, "net_moment_μB_per_formula_unit": 0.0, "site_moments_μB": {"Ce": [1.02, -1.02]}, "with_spin_orbit": {"sizes_of_spin_moments_μB": {"Ce": 0.99}}, "without_it_on_the_same_k_points": {"sizes_of_spin_moments_μB": {"Ce": 1.01}}, "list_of_orders": [{"order": "the ground state's order (spins opposed in all of the Ce–Ce pairs at 4.65 Å, none at 8.03 Å and none at 8.31 Å)", "energy_meV_per_magnetic_atom": -46}, {"order": "spins opposed in all of the Ce–Ce pairs at 4.65 Å, none at 8.03 Å and all at 8.31 Å", "energy_meV_per_magnetic_atom": -0.9}, {"order": "spins opposed in all of the Ce–Ce pairs at 4.65 Å, all at 8.03 Å and none at 8.31 Å", "energy_meV_per_magnetic_atom": -0.8}, {"order": "spins opposed in all of the Ce–Ce pairs at 4.65 Å, all at 8.03 Å and all at 8.31 Å", "energy_meV_per_magnetic_atom": -0.8}, {"order": "parallel spins", "energy_meV_per_magnetic_atom": 0}]}, "structure": {"cell": {"a": 8.028, "b": 4.65, "c": 8.313, "beta": 108.75}, "sites": [["Ba", "1a", 0, 0, 0], ["Ba", "1e", 0.5, 0.5, 0], ["Ce", "1f", 0, 0.5, 0.5], ["Pa", "1g", 0.5, 0, 0.5], ["Sb", "2m", 0.2527, 0, 0.7141], ["Sb", "2n", 0.2756, 0.5, 0.2906]], "relaxed_in": "r²SCAN+rVV10", "starting_structure": "a calculated one from the Alexandria database"}, "ground_state": {"method": "r²SCAN+rVV10", "program": "dft", "energy_above_hull_meV_per_atom": 3}, "notes_on_the_results": {"notes": ["By their coarse meshes of k-points, the list's energies can be several meV off.", "The magnetic order is undecided, since the lowest states are too close to rank with confidence. One of them has a net moment of 1.0 μB per formula unit, and the values are for another. Spins are opposed in all of the Ce–Ce pairs at 4.65 Å. The spins form alternating (010) layers, 4.7 Å apart.", "This is the lowest state found from nine collinear starts. The list's distances and energies, per Ce, are from rougher runs with fewer k-points, on the structure relaxed from parallel spins. With the full k-points, and relaxed only where that promised a gain, this state lies 0.8 meV per Ce below parallel spins. Relaxing this order promised next to no gain, so its structure is the one to which the parallel start relaxed. The list leaves out further states, from −0.1 up.", "The list's differences are far larger than the final runs', so its states probably have other fillings of the orbitals, and those differences aren't couplings of the spins.", "In our tests on intermetallic compounds and pnictides of trivalent Ce, HSE06 closed so narrow a gap in about half, and widened it in most others. So the gap in r²SCAN+rVV10 can be too wide as well as too narrow, and the crystal may be a metal."]}}